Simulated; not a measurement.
{"formula": "Tl2InGaI4", "space_group": "P2/m", "property": "refractive index and optical absorption", "method": {"name": "r²SCAN+rVV10 by independent particles, moved to HSE06's gap, without excitons, local fields, phonons or spin–orbit coupling", "program": "dft", "known_error": "In our tests on 54 crystals with direct gaps over 1.2 eV, it missed the refractive index measured below the gap by 3% on average, while Abbe numbers were about a quarter too high, and absorption near the edge was often only half the measured."}, "notes": ["If p, d or f levels of Tl and I form a band edge, spin–orbit coupling mixes them, which can brighten a weak or forbidden transition, though not one that parity forbids.", "The onsets share the error of HSE06's gap. In our tests on ten halides of Tl or Pb, HSE06 without spin–orbit coupling missed the measured gap by 0.3 eV on average, either way.", "In our tests on five halides of Tl or Pb, HSE06's gap with the coupling was 0.4 to 1.0 eV narrower than the measured one.", "Coordinates of k are in the reciprocal axes of the conventional cell.", "The remaining notes are on the crystal's structure and ground state.", "Without spin–orbit coupling, the gap in r²SCAN+rVV10 of a halide of Tl or Pb is typically about 10% too narrow.", "With spin–orbit coupling a gap in r²SCAN+rVV10 is usually too narrow, so it needn't be nearer the real one than the gap without."], "caution": "Some of these results are doubtful; see the notes after them.", "values": {"refractive_index_at_long_wavelengths": 2.57, "electronic_permittivity": 6.6, "refractive_index_at_589_nm": 2.89, "birefringence_at_long_wavelengths": 0.005, "birefringence_at_589_nm": 0.007, "abbe_number": null, "onset_of_direct_absorption_at_1_per_μm_eV": 2.18, "onset_above_band_gap_eV": 0.4, "onset_of_direct_absorption_at_10_per_μm_eV": 2.92, "direct_absorption_at_589_nm_per_μm": 0.84, "efficiency_of_an_ideal_solar_cell_0.5_μm_thick_by_direct_absorption_percent": 17.8}, "structure": {"cell": {"a": 8.372, "b": 4.814, "c": 8.371, "beta": 109.32}, "sites": [["Tl", "1a", 0, 0, 0], ["Tl", "1e", 0.5, 0.5, 0], ["In", "1f", 0, 0.5, 0.5], ["Ga", "1g", 0.5, 0, 0.5], ["I", "2m", 0.2547, 0, 0.7408], ["I", "2n", 0.2621, 0.5, 0.2643]], "relaxed_in": "r²SCAN+rVV10", "starting_structure": "a calculated one from the Alexandria database"}, "ground_state": {"method": "r²SCAN+rVV10", "program": "dft", "energy_above_hull_meV_per_atom": 76, "magnetic_order": "none"}, "notes_on_the_results": {"notes": ["Every transition is moved up by 0.34 eV, which makes the least direct gap 1.81 eV, as in HSE06. The band gap in HSE06 is 1.78 eV, and without phonons nothing is absorbed between the two.", "The transition across r²SCAN+rVV10's least direct gap, at the zone-boundary point k = (0.5, 0.5, −0.5), is weak: its Kane energy 2|p|²/m is 0.22 eV, as a mean over polarisations. The first transition at that point whose mean Kane energy is 1 eV or more lies 1.25 eV higher.", "Direct absorption that is under 1 per μm, but can still matter in a thick piece, begins at the least direct gap of 1.81 eV.", "The polarisations' onsets lie close together: their spread, from where one reaches 1 per μm to where all do, is 0.06 eV.", "Up to 9 eV, the mean ε₂, smoothed by 0.1 eV, has peaks of 15 at 4.6 eV, 3.5 at 7.5 eV and 3.8 at 8.3 eV.", "Light of 589 nm lies above the direct gap, so the index there is the real part of a complex one, which we haven't tested and which can change fast with the wavelength. The mean index rises by 0.2856 from 656 to 486 nm, for an Abbe number of 6.6, which doesn't count, since the crystal absorbs at or near those wavelengths.", "Sunlight (AM1.5G) offers 20.2 mA/cm² above the band gap of 1.78 eV, of which a film 500 nm thick on a mirror, with no reflection at its front, absorbs 13.2. With only the radiative loss of a perfect absorber with that gap, a film's efficiency would be 17.8%.", "Spin–orbit coupling, which is left out, narrows the least direct gap by 0.20 eV, and may move the onsets by as much. The absorption at 589 nm could then be much stronger."]}, "run_times": {"this_property": ["HSE06 single point with band energies (8 atoms, 54 k-points, bands at 3 k-points): 34 s on 16 vCPUs (Intel Xeon).", "r²SCAN+rVV10 single point with independent-particle optics (8 atoms, 54 k-points, 114 bands, k·p interpolation between the k-points): 82 s on 4 vCPUs (Intel Xeon).", "r²SCAN+rVV10 single point with independent-particle optics (8 atoms, 54 k-points, 1 k-point for the optics, 15 empty bands): 45 s on 4 vCPUs (Intel Xeon).", "Together these used 18 vCPU-minutes."]}}